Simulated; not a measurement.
{"series": "On ZnF₂(110) with one added ZnF₂ unit, a reagent hands one acac to one Zn atom, and leaves with one of the surface's halogen atoms", "what_changes": "the reagent", "about": "These values are gathered from the members' own records, and the series may have further members that aren't given here. A pair of members is compared in the methods that have both. The methods disagree on it if two put it in opposite orders, each by more than any stated margin, and it's otherwise too close to tell if one is within that margin. Signs are counted likewise. A percentage is null where the mean size is within the margin. Agreement between methods doesn't show that they're right.", "quantities": [{"quantity": "the largest rise on the whole way from the reactants to the products, any desorption included, in eV", "methods_and_checks": ["A model of a step in thermal atomic layer etching. Materials and reagents are varied systematically, so this pair needn't be a known or workable etch. A star marks what is bound to the surface. Each gas is the one written molecule, though some would condense or form dimers, as those of Al and Ga do strongly. Plane-wave PAW DFT on slabs in the DFT code, with no zero-point terms. A learned potential proposed the structures, r²SCAN+rVV10 converged them, and any other method is a single point on those. This sort missed our check against the temperatures at which chlorosilanes begin to exchange Cl for F on fluoride powders, which tests only an order. Over 14 cases, the path's highest point over the free reagent in r²SCAN+rVV10 put 16 of 22 like pairs (73%) in the measured order, where the mark was 75% and chance gives 50%. No other reagent or sort of surface was tested. Si(CH₃)₄, which doesn't react, lay above SiCl₄ on 5 of the 5 fluorides that have both values, where the mark was 5 of 6. No single step's measured barrier was found. RPBE has no dispersion term, so can put a state that dispersion binds, as it does a large adsorbed molecule, far too high. The methods' agreement is therefore also counted without it. A search with twice the effort and another seed led DFT to a highest saddle or a product over 0.1 eV lower in 8 of 28 repeated cases (by up to 1.19 eV), and to another sort of outcome in 3. On bare oxides alone, it found a lower one in 4 of 7. "], "members": [{"member": "Hacac", "note": "F* + Hacac → acac* + HF. acac is acetylacetonate. H goes to a bridging F of the same Zn atom. In r²SCAN+rVV10 this path's own products lie 0.2 eV above the saddle. No path was converged up to one of its minima, so a higher saddle may lie there. In r²SCAN+rVV10 it is the leaving molecule's desorption (with any later settling of the surface), after the exchange, from the most strongly bound state that was found, into which no path was calculated. Along the path alone it's 0.87 eV. Its own record lists a doubt.", "r²SCAN+rVV10": 1.16, "HSE06-D3(BJ)": 0.97, "rev-vdW-DF2": 0.97, "RPBE": 0.71, "ωB97M-V": 1.04}, {"member": "Sn(acac)₂", "note": "F* + Sn(acac)₂ → acac* + SnF(acac). acac is acetylacetonate. Sn goes to a bridging F of the same Zn atom. Another pose relaxed to a reacted state, so there may be an easier way. In r²SCAN+rVV10 this path's own products lie 0.1 eV above the saddle. In r²SCAN+rVV10 another proposed path, which wasn't followed, has a saddle 0.7 eV lower. In r²SCAN+rVV10 it is the leaving molecule's desorption (with any later settling of the surface), after the exchange, from the most strongly bound state that a separate search found, into which no path was calculated. Along the path alone it's 1.04 eV. Its own record lists a doubt. Its path starts with one bond already parted, for which no saddle was located.", "r²SCAN+rVV10": 1.92, "HSE06-D3(BJ)": 1.79, "rev-vdW-DF2": 1.58, "RPBE": 0.35, "ωB97M-V": 1.88}], "agreement": {"margin": 0.03, "all methods but RPBE": {"on_each_member's_sign": {"agree": 2, "disagree": 0}, "on_each_pair's_order": {"agree": 1, "disagree": 0}}, "all methods": {"on_each_member's_sign": {"agree": 2, "disagree": 0}, "on_each_pair's_order": {"agree": 0, "disagree": 1}}, "HSE06-D3(BJ) against r²SCAN+rVV10": {"on_each_member's_sign": {"agree": 2, "disagree": 0}, "on_each_pair's_order": {"agree": 1, "disagree": 0}, "mean_difference": -0.16, "mean_absolute_difference_as_percent_of_the_mean_size": 10.4, "mean_absolute_difference_in_changes_between_members_as_percent_of_their_mean_size": 7.9}, "rev-vdW-DF2 against r²SCAN+rVV10": {"on_each_member's_sign": {"agree": 2, "disagree": 0}, "on_each_pair's_order": {"agree": 1, "disagree": 0}, "mean_difference": -0.265, "mean_absolute_difference_as_percent_of_the_mean_size": 17.2, "mean_absolute_difference_in_changes_between_members_as_percent_of_their_mean_size": 19.7}, "ωB97M-V against r²SCAN+rVV10": {"on_each_member's_sign": {"agree": 2, "disagree": 0}, "on_each_pair's_order": {"agree": 1, "disagree": 0}, "mean_difference": -0.08, "mean_absolute_difference_as_percent_of_the_mean_size": 5.2, "mean_absolute_difference_in_changes_between_members_as_percent_of_their_mean_size": 10.5}, "RPBE against r²SCAN+rVV10": {"on_each_member's_sign": {"agree": 2, "disagree": 0}, "on_each_pair's_order": {"agree": 0, "disagree": 1}, "mean_difference": -1.01, "mean_absolute_difference_as_percent_of_the_mean_size": 65.6, "mean_absolute_difference_in_changes_between_members_as_percent_of_their_mean_size": 147.4}}}, {"quantity": "the saddle's energy from the gas, in eV", "methods_and_checks": ["A model of a step in thermal atomic layer etching. Materials and reagents are varied systematically, so this pair needn't be a known or workable etch. A star marks what is bound to the surface. Each gas is the one written molecule, though some would condense or form dimers, as those of Al and Ga do strongly. Plane-wave PAW DFT on slabs in the DFT code, with no zero-point terms. A learned potential proposed the structures, r²SCAN+rVV10 converged them, and any other method is a single point on those. This sort missed our check against the temperatures at which chlorosilanes begin to exchange Cl for F on fluoride powders, which tests only an order. Over 14 cases, the path's highest point over the free reagent in r²SCAN+rVV10 put 16 of 22 like pairs (73%) in the measured order, where the mark was 75% and chance gives 50%. No other reagent or sort of surface was tested. Si(CH₃)₄, which doesn't react, lay above SiCl₄ on 5 of the 5 fluorides that have both values, where the mark was 5 of 6. No single step's measured barrier was found. RPBE has no dispersion term, so can put a state that dispersion binds, as it does a large adsorbed molecule, far too high. The methods' agreement is therefore also counted without it. A search with twice the effort and another seed led DFT to a highest saddle or a product over 0.1 eV lower in 8 of 28 repeated cases (by up to 1.19 eV), and to another sort of outcome in 3. On bare oxides alone, it found a lower one in 4 of 7. "], "members": [{"member": "Hacac", "note": "F* + Hacac → acac* + HF. acac is acetylacetonate. H goes to a bridging F of the same Zn atom. In r²SCAN+rVV10 this path's own products lie 0.2 eV above the saddle. No path was converged up to one of its minima, so a higher saddle may lie there. Its own record lists a doubt.", "r²SCAN+rVV10": -1.11, "HSE06-D3(BJ)": -1.05, "rev-vdW-DF2": -0.98, "RPBE": -0.36, "ωB97M-V": -1.13}, {"member": "Sn(acac)₂", "note": "F* + Sn(acac)₂ → acac* + SnF(acac). acac is acetylacetonate. Sn goes to a bridging F of the same Zn atom. Another pose relaxed to a reacted state, so there may be an easier way. In r²SCAN+rVV10 this path's own products lie 0.1 eV above the saddle. In r²SCAN+rVV10 another proposed path, which wasn't followed, has a saddle 0.7 eV lower. Its own record lists a doubt. Its path starts with one bond already parted, for which no saddle was located.", "r²SCAN+rVV10": -1.28, "HSE06-D3(BJ)": -1.23, "rev-vdW-DF2": -1.08, "RPBE": 0.03, "ωB97M-V": -1.29}], "agreement": {"margin": 0.03, "all methods but RPBE": {"on_each_member's_sign": {"agree": 2, "disagree": 0}, "on_each_pair's_order": {"agree": 1, "disagree": 0}}, "all methods": {"on_each_member's_sign": {"agree": 1, "disagree": 0, "too_close_to_tell": 1}, "on_each_pair's_order": {"agree": 0, "disagree": 1}}, "HSE06-D3(BJ) against r²SCAN+rVV10": {"on_each_member's_sign": {"agree": 2, "disagree": 0}, "on_each_pair's_order": {"agree": 1, "disagree": 0}, "mean_difference": 0.055, "mean_absolute_difference_as_percent_of_the_mean_size": 4.6, "mean_absolute_difference_in_changes_between_members_as_percent_of_their_mean_size": 5.9}, "rev-vdW-DF2 against r²SCAN+rVV10": {"on_each_member's_sign": {"agree": 2, "disagree": 0}, "on_each_pair's_order": {"agree": 1, "disagree": 0}, "mean_difference": 0.165, "mean_absolute_difference_as_percent_of_the_mean_size": 13.8, "mean_absolute_difference_in_changes_between_members_as_percent_of_their_mean_size": 41.2}, "ωB97M-V against r²SCAN+rVV10": {"on_each_member's_sign": {"agree": 2, "disagree": 0}, "on_each_pair's_order": {"agree": 1, "disagree": 0}, "mean_difference": -0.015, "mean_absolute_difference_as_percent_of_the_mean_size": 1.3, "mean_absolute_difference_in_changes_between_members_as_percent_of_their_mean_size": 5.9}, "RPBE against r²SCAN+rVV10": {"on_each_member's_sign": {"agree": 1, "disagree": 0, "too_close_to_tell": 1}, "on_each_pair's_order": {"agree": 0, "disagree": 1}, "mean_difference": 1.03, "mean_absolute_difference_as_percent_of_the_mean_size": 86.2, "mean_absolute_difference_in_changes_between_members_as_percent_of_their_mean_size": 329.4}}}, {"quantity": "the reaction energy, in eV", "methods_and_checks": ["A model of a step in thermal atomic layer etching. Materials and reagents are varied systematically, so this pair needn't be a known or workable etch. A star marks what is bound to the surface. Each gas is the one written molecule, though some would condense or form dimers, as those of Al and Ga do strongly. Plane-wave PAW DFT on slabs in the DFT code, with no zero-point terms. A learned potential proposed the structures, r²SCAN+rVV10 converged them, and any other method is a single point on those. This sort missed our check against the temperatures at which chlorosilanes begin to exchange Cl for F on fluoride powders, which tests only an order. Over 14 cases, the path's highest point over the free reagent in r²SCAN+rVV10 put 16 of 22 like pairs (73%) in the measured order, where the mark was 75% and chance gives 50%. No other reagent or sort of surface was tested. Si(CH₃)₄, which doesn't react, lay above SiCl₄ on 5 of the 5 fluorides that have both values, where the mark was 5 of 6. No single step's measured barrier was found. RPBE has no dispersion term, so can put a state that dispersion binds, as it does a large adsorbed molecule, far too high. The methods' agreement is therefore also counted without it. A search with twice the effort and another seed led DFT to a highest saddle or a product over 0.1 eV lower in 8 of 28 repeated cases (by up to 1.19 eV), and to another sort of outcome in 3. On bare oxides alone, it found a lower one in 4 of 7. "], "members": [{"member": "Hacac", "note": "F* + Hacac → acac* + HF. acac is acetylacetonate. Its own record lists a doubt.", "r²SCAN+rVV10": -0.94, "HSE06-D3(BJ)": -0.94, "rev-vdW-DF2": -0.83, "RPBE": -0.22, "ωB97M-V": -0.97}, {"member": "Sn(acac)₂", "note": "F* + Sn(acac)₂ → acac* + SnF(acac). acac is acetylacetonate. Its own record lists a doubt.", "r²SCAN+rVV10": -1.17, "HSE06-D3(BJ)": -1.17, "rev-vdW-DF2": -1.09, "RPBE": -0.78, "ωB97M-V": -1.12}], "agreement": {"margin": 0.03, "all methods but RPBE": {"on_each_member's_sign": {"agree": 2, "disagree": 0}, "on_each_pair's_order": {"agree": 1, "disagree": 0}}, "all methods": {"on_each_member's_sign": {"agree": 2, "disagree": 0}, "on_each_pair's_order": {"agree": 1, "disagree": 0}}, "HSE06-D3(BJ) against r²SCAN+rVV10": {"on_each_member's_sign": {"agree": 2, "disagree": 0}, "on_each_pair's_order": {"agree": 1, "disagree": 0}, "mean_difference": 0.0, "mean_absolute_difference_as_percent_of_the_mean_size": 0.0, "mean_absolute_difference_in_changes_between_members_as_percent_of_their_mean_size": 0.0}, "rev-vdW-DF2 against r²SCAN+rVV10": {"on_each_member's_sign": {"agree": 2, "disagree": 0}, "on_each_pair's_order": {"agree": 1, "disagree": 0}, "mean_difference": 0.095, "mean_absolute_difference_as_percent_of_the_mean_size": 9.0, "mean_absolute_difference_in_changes_between_members_as_percent_of_their_mean_size": 13.0}, "ωB97M-V against r²SCAN+rVV10": {"on_each_member's_sign": {"agree": 2, "disagree": 0}, "on_each_pair's_order": {"agree": 1, "disagree": 0}, "mean_difference": 0.01, "mean_absolute_difference_as_percent_of_the_mean_size": 3.8, "mean_absolute_difference_in_changes_between_members_as_percent_of_their_mean_size": 34.8}, "RPBE against r²SCAN+rVV10": {"on_each_member's_sign": {"agree": 2, "disagree": 0}, "on_each_pair's_order": {"agree": 1, "disagree": 0}, "mean_difference": 0.555, "mean_absolute_difference_as_percent_of_the_mean_size": 52.6, "mean_absolute_difference_in_changes_between_members_as_percent_of_their_mean_size": 143.5}}}]}